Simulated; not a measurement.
{"formula": "LaRhC2", "space_group": "Amm2", "property": "relaxed structure and formation energy", "method": {"name": "r²SCAN", "program": "dft", "known_error": "On alloys and other crystals with few anions or none in our tests, it missed measured formation enthalpies by 0.05 eV per atom and volumes by 1.5% on average. Its competing phases and elements may have used any of our builds. Put on one zero, their energies agreed within 0.13 meV per atom in nine of ten, but about one magnetic run in fifty ended in another state."}, "notes": ["A learned potential took the relaxation's first steps, and DFT finished it. No distortion of lower symmetry was looked for, except any that an order of spins or orbitals brings, so the crystal may be unstable against one.", "The hull is built from a list of measured and predicted phases of these elements, in the same method. Most of those were relaxed by a learned potential and then loosely by DFT, which in a few left the potential's cell as it was.", "In our tests the cohesive energies of 22 transition metals missed by 0.4 eV per atom on average, and a compound carries its elements' errors in proportion.", "The states at the Fermi level are averaged over about 0.1 eV.", "The formation energy is relative to double hcp La, fcc Rh and graphite."], "structure": {"cell": {"a": 3.827, "b": 4.717, "c": 6.672}, "sites": [["La", "2a", 0, 0, 0], ["Rh", "2b", 0.5, 0, 0.3766], ["C", "4e", 0.5, 0.142, 0.6837]], "relaxed_in": "r²SCAN", "before_relaxation": {"source": "a calculated one from the Alexandria database", "space_group": "Amm2", "cell": {"a": 3.829, "b": 4.752, "c": 6.687}, "sites": [["La", "2a", 0, 0, 0], ["Rh", "2b", 0.5, 0, 0.3751], ["C", "4e", 0.5, 0.1418, 0.6845]]}}, "values": {"formation_energy_eV_per_atom": -0.429, "energy_above_hull_meV_per_atom": 22, "cohesive_energy_eV_per_atom": 6.58, "band_gap_eV": 0.0, "states_at_fermi_level_per_eV_per_atom": 0.15, "unenhanced_sommerfeld_coefficient_mJ_per_K2_per_mol_of_atoms": 0.35, "density_g_per_cm3": 7.33, "volume_Å3_per_atom": 15.06, "magnetic_order": "none", "dimensions_of_bonding": 3, "is_polar": true, "nearest_neighbours_Å": {"C–C": 1.34, "Rh–C": 2.12, "La–C": 2.83}, "neighbours": {"La": "8 C (4 at 2.83 and 4 at 2.93 Å) and 6 Rh (4 at 3.15 and 2 at 3.16 Å)", "Rh": "4 C (2 at 2.12 and 2 at 2.16 Å) and 6 La (4 at 3.15 and 2 at 3.16 Å)", "C": "1 C at 1.34 Å, 2 Rh at 2.12 and 2.16 Å and 4 La (2 at 2.83 and 2 at 2.93 Å)"}, "shortest_distances_of_other_pairs_Å": {"La–La": 3.83, "Rh–Rh": 3.83}, "lowest_mixture_of_other_formulas": [{"formula": "LaC4", "space_group": "C2/m", "share_of_atoms": 0.625, "formation_energy_eV_per_atom": -0.221, "structure_is_from": "our own calculations"}, {"formula": "LaRh2", "space_group": "Fd-3m", "share_of_atoms": 0.375, "formation_energy_eV_per_atom": -0.731, "structure_is_from": "the Materials Project"}], "energy_above_that_mixture_meV_per_atom": -17}, "notes_on_the_results": {"notes": ["Through its 8 C, La shares faces with 2 La, edges with 4 La and 8 Rh, and corners with 8 La. Through its 4 C, Rh shares edges with 8 La, and corners with 4 Rh (Rh–C–Rh 145°).", "The crystal lies 22 meV per atom above another structure of this formula, one from the Materials Project in space group P4_1. That structure has a formation energy of −0.451 eV per atom and 15.2 Å³ per atom, and is listed with 16 atoms in its primitive cell. On its own mesh of k-points, that structure's gap is zero in r²SCAN. The Materials Project or the COD lists a sample in that space group.", "No lower state came from starting with parallel spins.", "It has no gap, as the valence and conduction bands overlap, by at least 0.35 eV."]}, "run_times": {"relaxation_and_ground_state": ["The learned potential PET-MAD, first guess at the structure, which DFT may not use (4 atoms): 12 s on 4 vCPUs (AMD EPYC).", "r²SCAN single point, 4 runs (4 atoms): from 8 s (150 k-points, spin-polarised) to 12 s (576 k-points, spin-polarised, light settings) on 4 vCPUs (AMD EPYC), summing to 39 s.", "r²SCAN relaxation (4 atoms, 640 k-points, 6 steps): 19 s on 4 vCPUs (AMD EPYC).", "r²SCAN relaxation (4 atoms, 3,584 k-points, 4 steps): 15 s on 16 vCPUs (AMD EPYC).", "r²SCAN single point with band energies, 3 runs (4 atoms, 720 k-points): from 10 s (bands at 27 k-points) to 17 s (bands at 552 k-points) on 4 vCPUs (AMD EPYC), summing to 39 s.", "r²SCAN single point with band energies (4 atoms, 720 k-points, bands at 1,961 k-points): 10 s on 16 vCPUs (AMD EPYC).", "Together these used 14 vCPU-minutes."]}}